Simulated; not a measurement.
{"formula": "CaCePt2As2", "space_group": "P-3m1", "property": "electric field gradients and quadrupole couplings", "method": {"name": "r²SCAN", "program": "dft", "known_error": "In our tests on 74 crystals, none a known magnet or with a U, 83 quadrupole couplings lay typically 10% from the measured ones, but small ones can be far off, and in four salts with nearly degenerate d orbitals Fe's Mössbauer splittings were mostly 1.6 to 3 times too large."}, "notes": ["The gradients are for atoms at rest. Vzz is the tensor's principal value of largest size. A coupling is the size of eQVzz/h, for the isotope's tabulated quadrupole moment Q (Stone, IAEA, INDC(NDS)-0833, 2021).", "Spin–orbit coupling is left out, which can move the gradients at and beside Ce and Pt. In our tests it moved some heavy elements' by next to nothing, and Bi's in Bi₂Se₃ by over half.", "The gradients are those of the magnetic state, whose order, uneven filling of the orbitals or slight distortion can give a site a gradient or an asymmetry that the structure's symmetry forbids. Where it makes a site's atoms differ, the largest is given. An NQR line leaves out the hyperfine field of that order, which would split it.", "The remaining notes are on the crystal's structure and ground state.", "r²SCAN leaves the 4f electron of trivalent Ce at the Fermi level, which can make an insulator a metal. A partly filled 4f shell has several states in r²SCAN, and a calculation can end in one that is up to 0.1 eV per atom above the lowest.", "r²SCAN can give a metal moments that are too large, or that the real one lacks, and can choose the wrong order."], "caution": "Some of these results are doubtful; see the notes after them.", "structure": {"cell": {"a": 4.284, "c": 8.125}, "sites": [["Ca", "1a", 0, 0, 0], ["Ce", "1b", 0, 0, 0.5], ["Pt", "2d", "1/3", "2/3", 0.2534], ["As", "2d", "1/3", "2/3", 0.7507]], "relaxed_in": "r²SCAN", "starting_structure": "a calculated one from the Alexandria database"}, "values": {"sites": {"Ca": {"Vzz_1e21_V_per_m2": -0.37, "asymmetry": 0.0, "isotope": "43Ca", "quadrupole_coupling_size_MHz": 0.368, "highest_NQR_line_MHz": 0.079}, "Ce": {"Vzz_1e21_V_per_m2": null}, "Pt": {"Vzz_1e21_V_per_m2": null}, "As": {"Vzz_1e21_V_per_m2": -11.8, "asymmetry": 0.0, "Vzz_axis": "along c", "isotope": "75As", "quadrupole_coupling_size_MHz": 88.5, "highest_NQR_line_MHz": 44.2}}}, "ground_state": {"method": "r²SCAN", "program": "dft", "energy_above_hull_meV_per_atom": 0, "magnetic_order": "ferromagnetic", "kind_of_order_is_decided_in_this_method": false}, "notes_on_the_results": {"notes": ["In 10²¹ V/m², Vzz comes out as +1.22 (asymmetry 0.00) at Ce. That isn't given as a value, since the f shell may be partly filled, and this calculation can't be relied on for which of its orbitals are filled.", "In 10²¹ V/m², Vzz comes out as +30.3 (asymmetry 0.00) at Pt. That isn't given as a value, since it's what is left of large parts that cancel, on which our codes have disagreed.", "By Löwdin's projections, As's p orbital along the axis of Vzz holds 1.44 electrons, and the two across it 1.22 each on average. These counts move charge from anions to cations, so they compare only between sites with like neighbours, and to about 0.03 electron. In our tests such counts followed large changes of a gradient, but not always those of about 10%.", "At Ca, a coarser mesh of k-points may change the gradient by up to a quarter, or by 0.04 × 10²¹ V/m² where it is small.", "The remaining notes are on the crystal's structure and ground state.", "The magnetic order is undecided, since the lowest states are too close to rank with confidence."]}, "run_times": {"this_property": ["r²SCAN single point with electric field gradients, 2 runs (6 atoms, spin-polarised): 77 s (1,800 k-points) and 2.2 min (3,630 k-points) on 16 vCPUs (Intel Xeon).", "r²SCAN single point (6 atoms, 882 k-points, spin-polarised): 2.5 min on 4 vCPUs (Intel Xeon).", "Together these used 65 vCPU-minutes."]}}